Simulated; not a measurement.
{"formula": "Fe8Zn", "space_group": "I4/mmm", "property": "relaxed structure and formation energy", "method": {"name": "r²SCAN", "program": "dft", "known_error": "On magnetic metals in our tests, it missed measured formation enthalpies by 0.08 eV per atom and volumes by 2% on average. Its competing phases and elements may have used any of our builds. Put on one zero, their energies agreed within 0.13 meV per atom in nine of ten, but about one magnetic run in fifty ended in another state."}, "notes": ["A learned potential took the relaxation's first steps, and DFT finished it. No distortion of lower symmetry was looked for, except any that an order of spins or orbitals brings, so the crystal may be unstable against one.", "The hull is built from a list of measured and predicted phases of these elements, in the same method. Most of those were relaxed by a learned potential and then loosely by DFT, which in a few left the potential's cell as it was.", "In our tests the cohesive energies of 22 transition metals missed by 0.4 eV per atom on average, and a compound carries its elements' errors in proportion.", "The states at the Fermi level are averaged over about 0.1 eV.", "A label such as Fe1 counts that element's sites, in the structure's order.", "The formation energy is relative to ferromagnetic bcc Fe and hcp Zn.", "Our list of phases has no other structure of this formula, so none was compared.", "r²SCAN puts the magnetic metals Cr, Fe and Co too low in energy beside many of their compounds, so one that has been made can seem unstable, most of all where that element is among its competing phases. In our tests, the formation energies of CoSb, Co₂P, Zr₂Co, HfCo₂, FeGe, FeSi and Cr₃Si lay about 0.1 to 0.2 eV per atom above measured ones, but those of Pt's alloys with Cr or Fe (CrPt₃, FePt, FePt₃ and Fe₃Pt) lay about as far below.", "r²SCAN can give a metal moments that are too large, or that the real one lacks, and can choose the wrong order."], "structure": {"cell": {"a": 8.53, "c": 2.95}, "sites": [["Fe", "8h", 0.3312, 0.3312, 0], ["Fe", "8i", 0.3338, 0, 0], ["Zn", "2a", 0, 0, 0]], "relaxed_in": "r²SCAN", "before_relaxation": {"source": "a calculated one from the Alexandria database", "space_group": "I4/mmm", "cell": {"a": 8.575, "c": 2.887}, "sites": [["Fe", "8h", 0.3297, 0.3297, 0], ["Fe", "8i", 0.3346, 0, 0], ["Zn", "2a", 0, 0, 0]]}}, "values": {"formation_energy_eV_per_atom": 0.009, "energy_above_hull_meV_per_atom": 14, "cohesive_energy_eV_per_atom": 4.3, "band_gap_eV": 0.0, "states_at_fermi_level_per_eV_per_atom": 0.6, "unenhanced_sommerfeld_coefficient_mJ_per_K2_per_mol_of_atoms": 1.42, "density_g_per_cm3": 7.92, "volume_Å3_per_atom": 11.93, "magnetic_order": "ferromagnetic", "kind_of_order_is_decided_in_this_method": true, "net_moment_μB_per_formula_unit": 21.07, "dimensions_of_bonding": 3, "is_polar": false, "nearest_neighbours_Å": {"Fe–Fe": 2.45, "Fe–Zn": 2.51}, "neighbours": {"Fe1": "12 Fe (6 at 2.45 to 2.50 and 6 at 2.83 to 2.95 Å) and 2 Zn at 2.51 Å", "Fe2": "11 Fe (4 at 2.49, 4 at 2.50 and 3 at 2.83 Å) and 1 Zn at 2.85 Å", "Zn": "12 Fe (8 at 2.51 and 4 at 2.85 Å) and 2 Zn at 2.95 Å"}, "lowest_mixture_of_other_formulas": [{"formula": "Fe", "share_of_atoms": 0.84}, {"formula": "Fe4Zn9", "space_group": "I-43m", "share_of_atoms": 0.161, "formation_energy_eV_per_atom": -0.031, "structure_is_from": "the Materials Project"}], "energy_above_that_mixture_meV_per_atom": 14}, "notes_on_the_results": {"notes": ["The relaxed crystal is itself among the listed phases, one from Alexandria."]}, "run_times": {"relaxation_and_ground_state": ["The learned potential PET-OMat, first guess at the structure, which DFT may not use (9 atoms): 12 s on 4 vCPUs (AMD EPYC).", "r²SCAN single point, 8 runs: from 5 s (9 atoms, 81 k-points, spin-polarised) to 52 s (9 atoms, 768 k-points, spin-polarised) on 4 vCPUs, summing to 2.6 min.", "r²SCAN single point, 8 runs (spin-polarised): from 8 s (18 atoms, 160 k-points, light settings) to 68 s (36 atoms, 216 k-points) on 16 vCPUs (AMD EPYC), summing to 2.7 min.", "r²SCAN relaxation, 3 runs (spin-polarised): from 30 s (9 atoms, 375 k-points, 6 steps) to 58 s (18 atoms, 162 k-points, 7 steps) on 4 vCPUs, summing to 2.2 min.", "r²SCAN relaxation, 4 runs (spin-polarised): from 24 s (18 atoms, 180 k-points, 7 steps) to 1.9 min (36 atoms, 90 k-points, 7 steps) on 16 vCPUs (AMD EPYC), summing to 3.6 min.", "r²SCAN single point, with its SCF unconverged (18 atoms, 160 k-points, spin-polarised, light settings): 3.5 min on 4 vCPUs (AMD EPYC).", "r²SCAN single point (18 atoms, 160 k-points, spin-polarised, light settings): 2.1 min on 16 vCPUs (AMD EPYC).", "r²SCAN single point with band energies (9 atoms, 768 k-points, bands at 229 k-points, spin-polarised): 30 s on 4 vCPUs (AMD EPYC 9R45).", "Together these used 2.8 vCPU-hours."]}}